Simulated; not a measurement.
{"formula": "TiNbO4", "space_group": "C2/m", "property": "lattice thermal conductivity", "of": {"temperature_K": 600}, "method": {"name": "the phonons' Boltzmann equation with three-phonon, four-phonon and isotope scattering but none by spins, and wave-like tunnelling between branches, on forces from r²SCAN+U", "program": "The DFT code, phono3py 4.13 and FourPhonon 1.3, with our own scripts for the force constants", "known_error": "Our test against measurement left out runs that failed such a check."}, "notes": ["Those differ slightly, which adds to the error of any difference between the runs, and can by itself fail a check.", "The crystal is taken as perfectly ordered, and any mixing of its elements on one kind of site, as in a solid solution, would usually lower the conductivity, and greatly if their masses differ widely.", "Wavevectors q are in the reciprocal axes of the conventional cell.", "The remaining notes are on the crystal's structure and ground state.", "r²SCAN+U can choose the wrong magnetic order, or give one to a crystal that really has none.", "A U can give moments to a compound with one d electron that really has none, as it does the metal SrVO₃, and VO₂, whose ions really pair."], "caution": "Some of these results are doubtful; see the notes after them.", "values": {"conductivity_W_per_m_K": null}, "structure": {"cell": {"a": 12.516, "b": 3.92, "c": 6.696, "beta": 106.3}, "sites": [["Ti", "4i", 0.202, 0, 0.3055], ["Nb", "4i", 0.1031, 0, 0.7236], ["O", "4i", 0.0536, 0, 0.362], ["O", "4i", 0.1375, 0, 0.0056], ["O", "4i", 0.2524, 0, 0.6403], ["O", "4i", 0.3688, 0, 0.3023]], "relaxed_in": "r²SCAN+U (U = 1.4 eV on Ti)", "starting_structure": "a calculated one from the Alexandria database"}, "ground_state": {"method": "r²SCAN+U", "program": "dft", "energy_above_hull_meV_per_atom": 0, "magnetic_order": "antiferromagnetic"}, "notes_on_the_results": {"notes": ["The conductivity isn't settled, since the fitted force constants miss the cubic forces by 30.0%, where the limit is 25%. That is a failure of the fit, which in a magnet or a metal can come of the electrons changing their state as the atoms move.", "The solution itself came to 4.66 W/(m K), as a mean over directions. That and the figures below may be far off, and count as no values. The force constants were fitted to the forces in 58 randomly displaced supercells, with Born charges found by perturbation theory with PBEsol+U, on the crystal as relaxed in that, with a U of 4 eV on Ti.", "By direction, the solution came to 4.24 W/(m K) along a, 5.87 along b and 3.81 along c.", "The forces are those of the antiferromagnetic state that was calculated, at 0 K. Its spins or orbitals then have less symmetry than the crystal, so the fit averages the force constants over their domains, and misses the harmonic forces by 4.4%. Heat that the spins carry is left out, and so is their scattering of phonons. That scattering would lower the lattice's part, above all where the spins are disordered. In our test at 300 K, MnF₂, MnO and MnTe, and NiO and Fe₂O₃ with a U, came out at 0.7 to 1.4 times their measured conductivities, but Cr₂O₃ at 3.4 times.", "The heat capacity is 2.91 MJ/(m³ K). In displacements as large as classical thermal motion's, the cubic forces are 24% of the harmonic ones. The strongest bonds set that figure, which says little of a loosely held atom. Over all the modes, most of which carry little heat, the phonons' widths are on average 4.4% of their frequencies. Four-phonon collisions make 10% of the scattering of those that carry the heat.", "Half of the heat is carried by phonons below 79 cm⁻¹, and nine tenths below 300, in a spectrum that reaches 904. Half is carried by free paths of over 14 nm, in modes that hold 1.2% of the heat capacity. Half is carried by phonons that are faster than 3.4 km/s, and half by those that live longer than 3.4 ps. These medians follow whichever modes still carry the heat, so more scattering can raise them.", "By frequency, in steps of 50 cm⁻¹ from zero, the shares of the heat are 27, 35, 16, 5, 3, 5, 3, 1, 1 and 1%, with 4% above 500. By branch, counted from the lowest at each wavevector, the first 6 carry 29, 27, 17, 5, 2 and 1%, and the other 30 together 19%.", "These are the 8 modes with the largest shares of the heat on this mesh of 910 wavevectors, each with its number of equivalent wavevectors, its frequency, speed and lifetime, and their joint share: branch 2 at q = (0, 1/13, 0), ×2, 21 cm⁻¹, 3.3 km/s, 99 ps, 3.0%; branch 1 at q = (1/5, 0, 0), ×2, 17 cm⁻¹, 3.0 km/s, 110 ps, 2.2%; branch 3 at q = (1/5, 0, 0), ×2, 41 cm⁻¹, 7.3 km/s, 16 ps, 1.9%; branch 2 at q = (1/5, 0, 0), ×2, 22 cm⁻¹, 4.3 km/s, 45 ps, 1.8%; branch 3 at q = (1/5, 1/13, 0), ×4, 65 cm⁻¹, 7.5 km/s, 6.3 ps, 1.6%; branch 2 at q = (0, 0, 1/7), ×2, 23 cm⁻¹, 3.0 km/s, 57 ps, 1.6%; branch 1 at q = (0, 1/13, 1/7), ×4, 31 cm⁻¹, 3.3 km/s, 30 ps, 1.5%; branch 1 at q = (1/5, 1/13, 0), ×4, 28 cm⁻¹, 3.8 km/s, 24 ps, 1.5%. The modes nearest Γ also stand for the longer waves that the mesh misses, so their shares, and those of the lowest frequencies, depend on the mesh.", "It would be 10% higher without four-phonon scattering, the same with one isotope of each element, and the same by relaxation times, which treat every collision as resisting the flow. Tunnelling between modes gives 16% of it, or 0.74 W/(m K), which is left out of the shares of the heat above. Our own correction for the longest sound waves, which phono3py's mesh samples poorly, gives 9% of the conductivity. In grains of 100 nm, whose walls scatter every phonon, it is 3.79 W/(m K), or 81% as much. That includes 0.74 W/(m K) of tunnelling, which was calculated again with the walls' scattering added to the modes' widths. Of the heat in those grains, tunnelling aside, half is carried below 94 cm⁻¹ and nine tenths below 332, and the lowest three branches carry 65%. With tunnelling, the conductivity within such a grain is 3.28 W/(m K) along a, 4.87 along b and 3.21 along c. Tunnelling isn't calculated again for the mean values without four-phonon scattering and with one isotope of each element, but is held at 0.74 W/(m K).", "By the fitted force constants, the lowest optical mode at Γ is 97 cm⁻¹, moving the atoms mostly along b, with 89% of its kinetic energy on Nb; and the lowest mode of the waves that double the cell, at q = (0, 0, 1/2), is 45 cm⁻¹, moving the atoms mostly along b, with 55% of its kinetic energy on Nb, 26% on O and 19% on Ti. A mode can be low because its atoms are heavy, so these shares needn't show which atom is held most loosely.", "At 600 K its phonons are strongly damped. Heat then also shifts their frequencies, which is left out, and can change the value by a third or more.", "A separate calculation of its harmonic spectrum, by frozen waves, found no imaginary mode at its own wavevectors."]}, "run_times": {"this_property": ["Drawing of randomly displaced supercells: 3 s on 4 vCPUs (AMD EPYC).", "r²SCAN+U single point, 61 runs (spin-polarised): from 55 s (96 atoms, 4 k-points) to 14 min (72 atoms, 3×3×3 k-mesh) on 16 vCPUs, summing to 3.5 h.", "r²SCAN+U single point, with its SCF unconverged (72 atoms, 2×2×2 k-mesh, spin-polarised): 9.6 min on 16 vCPUs (AMD EPYC).", "r²SCAN+U single point (72 atoms, 2×2×2 k-mesh, spin-polarised): 12 min on 32 vCPUs (Intel Xeon).", "PBEsol+U single point, 3 runs (24 atoms, spin-polarised): from 9 s (36 k-points) to 25 s (140 k-points) on 16 vCPUs (AMD EPYC), summing to 45 s.", "PBEsol+U single point, 2 runs (24 atoms, 18 k-points, spin-polarised, light settings): 12 to 14 s each on 4 vCPUs (AMD EPYC).", "PBEsol+U search for the lowest filling of the orbitals, 2 runs (24 atoms, 12 k-points, spin-polarised, light settings): 10 s to 2.1 min each on 4 vCPUs (AMD EPYC).", "PBEsol+U relaxation (24 atoms, 36 k-points, spin-polarised, 7 steps): 20 s on 16 vCPUs (AMD EPYC).", "PBEsol+U single point with band energies, 2 runs (24 atoms, 140 k-points, spin-polarised): 30 s (bands at 31 k-points) and 42 s (bands at 102 k-points) on 16 vCPUs (AMD EPYC).", "PBEsol+U DFPT permittivity and Born charges with their ground state (24 atoms, 48 k-points, 4×4×4 k-mesh for the field's response in a reduced basis, spin-polarised): 5.0 min on 16 vCPUs (AMD EPYC).", "phono3py and FourPhonon, phonon Boltzmann transport with three-phonon scattering and randomly sampled four-phonon processes, after a fit of force constants to given forces (12 atoms, 910 three-phonon q-points): 7.8 min on 16 vCPUs (AMD EPYC).", "Together these used 69 vCPU-hours."]}}